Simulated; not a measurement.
{"formula": "Pd7Ge2Bi", "space_group": "I4/mmm", "property": "plasma frequency and Fermi velocity", "method": {"name": "r²SCAN", "program": "The DFT code and BoltzTraP2 26.3.1", "known_error": "In our tests on 28 metals, its plasma frequencies missed the measured ones by 13% in the median and were mostly too high, most of all in the magnets Fe and FeSn, at 1.7 and 2.6 times the measured."}, "notes": ["BoltzTraP2 interpolated the bands from 2044 irreducible k-points. The sums over the Fermi surface are at 300 K, without spin–orbit coupling. The plasma frequency is Drude's, unscreened. All electrons are taken to have one mean free path λ, which isn't calculated. Correlations that make electrons heavier are left out."], "structure": {"cell": {"a": 4.049, "c": 20.405}, "sites": [["Pd", "2a", 0, 0, 0], ["Pd", "4d", 0, 0.5, 0.25], ["Pd", "8g", 0, 0.5, 0.1055], ["Ge", "4e", 0, 0, 0.1758], ["Bi", "2b", 0, 0, 0.5]], "relaxed_in": "r²SCAN", "starting_structure": "a calculated one from the Alexandria database"}, "values": {"plasma_frequency_eV": 4.76, "rms_fermi_velocity_1e5_m_per_s": 6.17, "resistivity_times_mean_free_path_1e-16_ohm_m2": 14.2, "lowest_plasma_frequency_eV": 4.35, "highest_plasma_frequency_eV": 4.95, "resistivity_times_mean_free_path_along_best_axis_1e-16_ohm_m2": 13.2, "resistivity_times_mean_free_path_along_worst_axis_1e-16_ohm_m2": 16.6}, "ground_state": {"method": "r²SCAN", "program": "dft", "energy_above_hull_meV_per_atom": 21, "magnetic_order": "none"}, "notes_on_the_results": {"notes": ["The plasma frequency is 4.95 eV in the ab plane and 4.35 along c, with a root mean square of 4.76. On their own k-mesh, these sums have 0.38 states per eV and atom at the Fermi level.", "The resistivity times λ is 13.2 × 10⁻¹⁶ Ω m² in the ab plane and 16.6 along c, with a harmonic mean of 14.2."]}, "run_times": {"this_property": ["r²SCAN single point with band energies (10 atoms, 256 k-points, bands at 60 k-points): 13 s on 4 vCPUs (AMD EPYC).", "r²SCAN single point with band energies, 10 runs (10 atoms, 256 k-points): from 6 s (bands at 157 k-points) to 27 s (bands at 918 k-points) on 16 vCPUs, summing to 3.1 min.", "BoltzTraP2, band interpolation and Boltzmann transport, 5 runs (10 atoms, 8 bands): from 7 s (60 irreducible k-points) to 37 s (2,044 irreducible k-points) on 4 vCPUs (AMD EPYC), summing to 76 s.", "Together these used 55 vCPU-minutes."]}}